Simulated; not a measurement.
{"formula": "Y3MnGaS7", "space_group": "P6_3", "property": "electronic permittivity and Born charges", "method": {"name": "HSE06 perturbation theory, with the ions held, on the structure from r²SCAN, in its magnetic order", "program": "dft", "known_error": "In our tests of HSE06 on 15 magnetic insulators, beside four in which it gave no value or didn't finish, the electronic permittivity was typically 6% from the measured one, and no crystal's mean error was much over 10%, except in two compounds of Eu, whose values were 20 and 51% too high."}, "notes": ["The indices and the reflectance, at normal incidence, hold well below the gap and above the vibrations, and the polarisability is by Clausius and Mossotti's relation. A single permittivity is a mean over directions, and the single index and the reflectance follow from the mean electronic permittivity. The principal indices are listed lowest first, and the birefringence is their spread.", "Tensors have x along a and y in the plane of a and b, and a Born tensor is that of the atom at its site's listed position, with a row for each direction of the field. An element's sites are numbered in the structure's order.", "The structure's stability wasn't tested in HSE06.", "The remaining notes are on the crystal's structure and ground state.", "r²SCAN can choose the wrong magnetic order, or give one to a crystal that really has none."], "caution": "The crystal's structure or ground state is in some doubt; see the notes after the results.", "structure": {"cell": {"a": 9.693, "c": 6.147}, "sites": [["Y", "6c", 0.1516, 0.3794, 0], ["Mn", "2a", 0, 0, 0.3211], ["Ga", "2b", "1/3", "2/3", 0.4251], ["S", "2b", "1/3", "2/3", 0.7907], ["S", "6c", 0.0912, 0.5724, 0.2658], ["S", "6c", 0.1044, 0.2425, 0.587]], "relaxed_in": "r²SCAN", "starting_structure": "a guess, made by putting other elements into another crystal's structure, and relaxing or resizing it with learned potentials"}, "values": {"electronic_permittivity": 6.41, "refractive_index": 2.53, "principal_refractive_indices": [2.512, 2.512, 2.57], "birefringence": 0.058, "reflectance_below_the_gap": 0.188, "electronic_polarisability_Å3_per_formula_unit": 38.4, "electronic_permittivity_tensor": [[6.31, 0, 0], [0, 6.31, 0], [0, 0, 6.6]], "born_charges_e": [{"site": "Y", "mean": 3.98, "tensor": [[3.46, -0.11, 0.22], [0, 4.74, 0.53], [0.15, -0.03, 3.76]]}, {"site": "Mn", "mean": 2.22, "tensor": [[1.92, -0.02, 0], [0.02, 1.92, 0], [0, 0, 2.8]]}, {"site": "Ga", "mean": 2.66, "tensor": [[2.46, 0.06, 0], [-0.06, 2.46, 0], [0, 0, 3.07]]}, {"site": "S1", "mean": -2.35, "tensor": [[-2.17, -0.03, 0], [0.03, -2.17, 0], [0, 0, -2.71]]}, {"site": "S2", "mean": -2.3, "tensor": [[-2.53, 0.16, 0.21], [0.18, -2.31, -0.1], [0.4, -0.12, -2.05]]}, {"site": "S3", "mean": -2.53, "tensor": [[-2.6, -0.01, 0.16], [-0.13, -2.23, -0.46], [0.1, -0.22, -2.76]]}]}, "ground_state": {"method": "r²SCAN", "program": "dft", "energy_above_hull_meV_per_atom": 12, "magnetic_order": "antiferromagnetic"}, "notes_on_the_results": {"notes": ["The remaining notes are on the crystal's structure and ground state.", "Without a U, the gap in r²SCAN of a compound with moments on an open d shell can be several times too narrow."]}, "run_times": {"this_property": ["HSE06 single point (24 atoms, 12 k-points, spin-polarised): 2.0 min on 16 vCPUs (Intel Xeon).", "HSE06 DFPT permittivity and Born charges with their ground state (24 atoms, 12 k-points, further k-points of its own for the field's response, spin-polarised): 14 min on 32 vCPUs (Intel Xeon).", "Together these used 7.8 vCPU-hours."]}}